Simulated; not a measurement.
{"formula": "Zr3MnRh2", "space_group": "P4/mmm", "property": "orbital make-up of the electronic states", "method": {"name": "r²SCAN, with Löwdin's projections of the states", "program": "our DFT code", "known_error": "In our tests on 61 crystals, our DFT code and VASP agreed within 0.05 eV on a centre and 1 point on a share nine times in ten, but another choice of orbitals often changes a share by 10 to 60% of itself, and typically moves a centre by 0.1 eV, or by 0.3 for an early metal's d and 0.7 for a metal's p."}, "notes": ["Our DFT code projects the states on free atoms' orbitals, made orthogonal by Löwdin's method, and our own script averages over energy, so counts and shares are approximate.", "A shell's centre is the mean energy of the middle 80% of its filled states, over all its element's atoms, and its marks are the means around their 10% and 90% points. Its count includes its share of the bonds, so a formally empty shell has one too.", "Energies are from the Fermi level, and states are counted down to −12 eV, or −17 for Zr 4d. A shell may have gaps between its marks, so its centre is a mean and needn't be a level. Weight in a distant band can pull a mark far out, and the centre too.", "Densities of states are of both spins, and are converged to about 5%, except beside narrow peaks and in dips. Those at the Fermi level are averaged over about 0.1 eV, so beside a steep edge they take in its tail.", "The rest of the states lies in shells that aren't named, such as most elements' outer s, or in no orbital, as between the atoms. Most metals' empty p shells aren't projected on, so their neighbours' counts and shares take in part of that weight.", "The remaining notes are on the crystal's structure and ground state.", "r²SCAN can give a metal moments that are too large, or that the real one lacks, and can choose the wrong order."], "structure": {"cell": {"a": 3.269, "c": 10.107}, "sites": [["Zr", "1a", 0, 0, 0], ["Zr", "2g", 0, 0, 0.3269], ["Mn", "1d", 0.5, 0.5, 0.5], ["Rh", "2h", 0.5, 0.5, 0.1566]], "relaxed_in": "r²SCAN", "starting_structure": "a calculated one from the Alexandria database"}, "values": {"filled_shells": {"Zr 4d": {"electrons_per_atom": 3.0, "centre_eV": -2.57, "lower_mark_eV": -4.5, "upper_mark_eV": -0.5}, "Mn 3d": {"electrons_per_atom": 5.7, "centre_eV": -2.57, "lower_mark_eV": -3.6, "upper_mark_eV": -0.8}, "Rh 4d": {"electrons_per_atom": 8.3, "centre_eV": -3.22, "lower_mark_eV": -4.5, "upper_mark_eV": -1.6}}, "states_at_the_fermi_level_per_eV_per_atom": 0.72, "mean_states_per_eV_per_atom_in_ranges_from_the_fermi_level": {"−1.5 to 0 eV": 0.67, "−0.3 to 0 eV": 0.68, "0 to 0.3 eV": 0.77, "0 to 1.5 eV": 1.13}, "shares_at_the_fermi_level_percent": {"Zr 4d": 48, "Rh 4d": 23, "Mn 3d": 12, "the rest": 17}, "states_at_the_fermi_level_per_eV_per_atom_of_its_element": {"Zr 4d": 0.69, "Mn 3d": 0.51, "Rh 4d": 0.5}}, "ground_state": {"method": "r²SCAN", "program": "our DFT code", "energy_above_hull_meV_per_atom": 59, "magnetic_order": "antiferromagnetic"}, "notes_on_the_results": {"notes": ["Within 1.5 eV of the Fermi level the density of states, per eV and atom and averaged over about 0.1 eV, is highest (1.43) at +1.00 eV. Within 1.5 eV of the Fermi level it is lowest (0.36) at −1.05 eV."]}, "run_times": {"this_property": ["Our DFT code, r²SCAN single point with density of states (12 atoms, 363 k-points, 1,600-point k-mesh for the density of states, spin-polarised): 41 s on 16 vCPUs (AMD EPYC)."]}}